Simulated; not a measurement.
{"formula": "Ta2RhIrGe2", "space_group": "Pm", "property": "orbital make-up of the electronic states", "method": {"name": "r²SCAN, with Löwdin's projections of the states", "program": "our DFT code", "known_error": "In our tests on 61 crystals, our DFT code and VASP agreed within 0.05 eV on a centre and 1 point on a share nine times in ten, but another choice of orbitals often changes a share by 10 to 60% of itself, and typically moves a centre by 0.1 eV, or by 0.3 for an early metal's d and 0.7 for a metal's p."}, "notes": ["Our DFT code projects the states on free atoms' orbitals, made orthogonal by Löwdin's method, and our own script averages over energy, so counts and shares are approximate.", "A shell's centre is the mean energy of the middle 80% of its filled states, over all its element's atoms, and its marks are the means around their 10% and 90% points. Its count includes its share of the bonds, so a formally empty shell has one too.", "Energies are from the valence-band top, and states are counted down to −12 eV, or −17 for Ta 5d, Ge 4s and Ge 4p. A shell may have gaps between its marks, so its centre is a mean and needn't be a level. Weight in a distant band can pull a mark far out, and the centre too.", "The shares of the highest filled and the lowest empty state are means over any states that are degenerate with them. Those within 0.3 eV can differ, since a flatter band nearby can outweigh that state.", "The rest of the states lies in shells that aren't named, such as most elements' outer s, or in no orbital, as between the atoms. Most metals' empty p shells aren't projected on, so their neighbours' counts and shares take in part of that weight.", "These states are calculated without spin–orbit coupling, which would split Ir 5d and Ta 5d.", "The remaining notes are on the crystal's structure and ground state.", "In an intermetallic compound, boride, carbide or silicide of a transition metal, the gap in r²SCAN can be too wide as well as too narrow."], "structure": {"cell": {"a": 7.299, "b": 4.214, "c": 13.975, "beta": 100.02}, "sites": [["Ta", "1a", 0, 0, 0], ["Ta", "1a", 0.2488, 0, 0.7499], ["Ta", "1a", 0.4988, 0, 0.5003], ["Ta", "1a", 0.7496, 0, 0.2487], ["Ta", "1b", 0.0012, 0.5, 0.5005], ["Ta", "1b", 0.2493, 0.5, 0.2486], ["Ta", "1b", 0.5, 0.5, 0.0006], ["Ta", "1b", 0.7513, 0.5, 0.7507], ["Rh", "1a", 0.1871, 0, 0.5628], ["Rh", "1a", 0.6875, 0, 0.0616], ["Rh", "1a", 0.9376, 0, 0.8131], ["Rh", "1b", 0.1867, 0.5, 0.0616], ["Ir", "1a", 0.4373, 0, 0.3122], ["Ir", "1b", 0.4376, 0.5, 0.8129], ["Ir", "1b", 0.6879, 0.5, 0.5627], ["Ir", "1b", 0.9373, 0.5, 0.3124], ["Ge", "1a", 0.1252, 0, 0.3758], ["Ge", "1a", 0.3742, 0, 0.1232], ["Ge", "1a", 0.6269, 0, 0.8757], ["Ge", "1a", 0.8771, 0, 0.6262], ["Ge", "1b", 0.1231, 0.5, 0.8753], ["Ge", "1b", 0.3729, 0.5, 0.6247], ["Ge", "1b", 0.6247, 0.5, 0.3749], ["Ge", "1b", 0.8743, 0.5, 0.1233]], "relaxed_in": "r²SCAN", "starting_structure": "a calculated one from the Open Quantum Materials Database"}, "values": {"filled_shells": {"Ta 5d": {"electrons_per_atom": 3.8, "centre_eV": -2.27, "lower_mark_eV": -5.7, "upper_mark_eV": -0.4}, "Rh 4d": {"electrons_per_atom": 8.2, "centre_eV": -3.18, "lower_mark_eV": -4.7, "upper_mark_eV": -1.5}, "Ir 5d": {"electrons_per_atom": 7.9, "centre_eV": -3.33, "lower_mark_eV": -5.0, "upper_mark_eV": -1.5}, "Ge 4s": {"electrons_per_atom": 1.4, "centre_eV": -8.84, "lower_mark_eV": -10.0, "upper_mark_eV": -3.6}, "Ge 4p": {"electrons_per_atom": 3.1, "centre_eV": -3.02, "lower_mark_eV": -5.5, "upper_mark_eV": -0.5}}, "shares_within_0.3_eV_of_the_valence_band_top_percent": {"Ta 5d": 45, "Ge 4p": 23, "Ir 5d": 15, "Rh 4d": 11, "the rest": 6}, "shares_within_0.3_eV_of_the_conduction_band_bottom_percent": {"Ta 5d": 91, "Ge 4p": 4, "Rh 4d": 1, "Ir 5d": 1, "the rest": 3}, "shares_of_the_highest_filled_state_percent": {"Ta 5d": 36, "Ir 5d": 27, "Ge 4p": 18, "Rh 4d": 12, "the rest": 7}, "shares_of_the_lowest_empty_state_percent": {"Ta 5d": 98, "the rest": 2}}, "ground_state": {"method": "r²SCAN", "program": "our DFT code", "energy_above_hull_meV_per_atom": 0, "magnetic_order": "none"}, "run_times": {"this_property": ["Our DFT code, r²SCAN single point with density of states (24 atoms, 72 k-points, 416-point k-mesh for the density of states): 2.9 min on 16 vCPUs (AMD EPYC)."]}}